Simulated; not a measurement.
{"formula": "Mg8NiGa2", "space_group": "C2/m", "property": "electric field gradients and quadrupole couplings", "method": {"name": "r²SCAN", "program": "our DFT code", "known_error": "In our tests on 74 crystals, 83 quadrupole couplings of various elements lay typically 10% from the measured ones, and within 25% four times in five, though small ones can be far off."}, "notes": ["The gradients are for atoms at rest. Vzz is the tensor's principal value of largest size. A coupling is the size of eQVzz/h, for the isotope's tabulated quadrupole moment Q (Stone, IAEA, INDC(NDS)-0833, 2021). A site's number counts its element's sites in the structure's order.", "The gradient at Ni is less sure than the known error says. In our repeats of gradients over 0.3 × 10²¹ V/m² that passed our other checks, our DFT code's and VASP's sizes differed by over a quarter at 17 of 48 sites of Ni and 12 of 44 of Ir, against 4% of all others."], "caution": "Some of these results are doubtful; see the notes after them.", "structure": {"cell": {"a": 15.396, "b": 4.572, "c": 6.577, "beta": 113.43}, "sites": [["Mg", "4i", 0.0993, 0, 0.4243], ["Mg", "4i", 0.1566, 0, 0.9289], ["Mg", "4i", 0.3112, 0, 0.7379], ["Mg", "4i", 0.4808, 0, 0.2074], ["Ni", "2a", 0, 0, 0], ["Ga", "4i", 0.3211, 0, 0.3213]], "relaxed_in": "r²SCAN", "starting_structure": "a calculated one from the Alexandria database"}, "values": {"sites": {"Mg1": {"Vzz_1e21_V_per_m2": 2.06, "asymmetry": 0.5, "isotope": "25Mg", "quadrupole_coupling_size_MHz": 9.89, "highest_NQR_line_MHz": 2.84}, "Mg2": {"Vzz_1e21_V_per_m2": -0.63, "asymmetry": 0.28, "isotope": "25Mg", "quadrupole_coupling_size_MHz": 3.04, "highest_NQR_line_MHz": 0.898}, "Mg3": {"Vzz_1e21_V_per_m2": -0.4, "asymmetry": 0.16, "isotope": "25Mg", "quadrupole_coupling_size_MHz": 1.93, "highest_NQR_line_MHz": 0.577}, "Mg4": {"Vzz_1e21_V_per_m2": 1.17, "asymmetry": 0.86, "isotope": "25Mg", "quadrupole_coupling_size_MHz": 5.61, "highest_NQR_line_MHz": 1.52}, "Ni": {"Vzz_1e21_V_per_m2": -1.6, "asymmetry": 0.43, "isotope": "61Ni", "quadrupole_coupling_size_MHz": 6.25, "highest_NQR_line_MHz": 3.22}, "Ga": {"Vzz_1e21_V_per_m2": 2.89, "asymmetry": 0.77, "Vzz_axis": "at 50° to its shortest bond (to Mg)", "isotope": "69Ga", "quadrupole_coupling_size_MHz": 11.9, "highest_NQR_line_MHz": 6.52}}}, "ground_state": {"method": "r²SCAN", "program": "our DFT code", "energy_above_hull_meV_per_atom": 58, "magnetic_order": "none"}, "notes_on_the_results": {"notes": ["At Ga, a coarser mesh of k-points changes the gradient by 9%.", "By Löwdin's projections, Ga's p orbital along the axis of Vzz holds 1.26 electrons, and the two across it 1.33 each on average. These counts move charge from anions to cations, so they compare only between sites with like neighbours, and to about 0.03 electron. In our tests an imbalance of under 0.2 electron followed the gradient poorly.", "At Mg1, Mg2, Mg3, Mg4 and Ni, a coarser mesh of k-points may change the gradient by up to a quarter, or by 0.04 × 10²¹ V/m² where it is small.", "Where the asymmetry is near 1, Vzz's sign and axis say little."]}, "run_times": {"this_property": ["Our DFT code, r²SCAN single point with electric field gradients, 2 runs (11 atoms): 10 s (432 k-points) and 22 s (960 k-points) on 16 vCPUs (AMD EPYC).", "Our DFT code, r²SCAN single point (11 atoms, 480 k-points): 20 s on 16 vCPUs (AMD EPYC).", "Together these used 14 vCPU-minutes."]}}